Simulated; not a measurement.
{"material": "amorphous SiO₂/largely crystalline HfO₂ with an oxide layer of 75% U and 25% Al", "family": "dipole layers between amorphous silica and largely crystalline hafnia", "design": {"dopant": "U", "codopant": "Al", "share": 25}, "added_cations_1e14_per_cm2": {"Al": 1.81, "U": 5.44}, "method": "Learned potentials made this structure. NEP89 quenched the two films, and PET-MAD relaxed them, and then, with every mass set to 25 u, melted the middle of the stack at 5000 K, held it at 3200 K for 4.5 ps, cooled it to 1400 K in 9 ps and then to 100 K, and relaxed it. r²SCAN at 500 eV (PAW, Γ point, dipole correction) then relaxed it for up to 12 steps, towards 0.12 eV/Å. Atoms tagged 0 stayed where the potentials put them, and those tagged 2 moved as one body. The undoped stacks' and crystalline oxides' values were calculated beforehand in the DFT code, with the same PAW files. A threshold shift is the vacuum step of a blank, which is the same stack with a layer of HfO₂, less this stack's.", "check_against_measurements": "This method missed its check: for six elements, differences between mean shifts were 0.32 V off, where 0.25 was allowed and predicting no change gives 0.44. That supports a large change's direction, and not its size. The other quantities are unchecked. Measured with Al alone, in other stacks: +40 mV for each 10¹⁴/cm² (Suarez-Segovia et al., IEEE Electron Device Letters), and +0.12 V for 0.56 nm of its oxide (Zheng et al., IEEE Transactions on Electron Devices, 2022). No measured shift was compared for U.", "limits": "There is no silicon channel, gate metal or fixed charge, and the layer was put at the interface by hand. The potentials have no explicit long-range electrostatics. PET-MAD's energies favour large dipoles more than r²SCAN's do, so it probably exaggerates differences between layers. The slab's free faces can set its gap. The melt's height is fixed by an assumed volume for each oxide, which the added thickness mostly repeats.", "note": "This is one small glass. Its step scatters from glass to glass by 0.6 to 1.2 V, depending on the layer, so only the mean of many is a prediction. A state's shares are as the DFT code divides it among the atoms, and another division would give other shares.", "zero_of_the_shifts": "The blank only adds HfO₂ to HfO₂, which should shift nothing, yet its vacuum step lies 0.26 ± 0.05 V from that of the stack with no layer, for an unknown cause. So the zero of these shifts is unsure by about that much, and those from the blank were mostly more negative than the measured ones. This layer's mean shift is negative from the blank and positive from the stack with no layer, so the calculation doesn't show which way it moves a threshold.", "threshold_shift_of_all_cells_V": {"mean": -0.113, "standard_error": 0.063, "cells": 118, "mean_from_the_stack_with_no_layer": 0.161}, "r2SCAN": {"vacuum_step_hafnia_less_silica_eV": -1.377, "slab_gap_eV": 1.724, "highest_filled_state_shares": {"O": 0.95, "Si": 0.0, "Hf": 0.04, "Al": 0.0, "U": 0.0}, "lowest_empty_state_shares": {"O": 0.09, "Si": 0.0, "Hf": 0.0, "Al": 0.0, "U": 0.9}, "threshold_shift_V": 0.275, "largest_force_left_eV_per_angstrom": 0.11, "dopants": {"Al": {"effective_coordination_number": 4.44, "oxygen_bond_angstrom": 1.809, "share_of_its_oxygens_on_Si": 0.0, "share_of_its_oxygens_on_Hf": 0.78}, "U": {"effective_coordination_number": 4.33, "oxygen_bond_angstrom": 2.004, "share_of_its_oxygens_on_Si": 0.12, "share_of_its_oxygens_on_Hf": 0.5}}, "Si_O_Si_bridges": 44, "oxygens_on_one_Si": 8, "O_O_bonds": 0}, "structure_from_the_learned_potentials": {"cell_angstrom": [10.5, 10.5, 30.0], "elements": "O Si O Si O O Si Si O Si O Si O O O O Si O O O O Si Si O O O Si O O O O O Si O O O O Si O O O O Si O O Si Si Si O O O Si O O Si O O O O O O Si Si O O O O O Si Si Si Si O O O O O Hf O Hf O Hf O O O O Hf O O O Hf O O O Hf Hf O O O O O Hf O O O Hf O O O O O Hf Hf Hf Hf Hf Hf O O Hf O O O O Hf Hf O Hf O O Hf O Hf O O O O Hf Hf Hf O O O O O O Al O Al O O U O O U U O U O O O U O O O O O O O O U O O", "tags": "11000111100000111010100001100110101010001001010000001100100111111111110012121112111122121221121111122122122212211212212221221212222211112212121111111111111111111111111111111", "positions_angstrom": [[8.803, 9.97, 17.202], [6.948, 2.258, 11.168], [5.775, 4.204, 5.498], [0.482, 7.724, 6.142], [7.397, 4.171, 7.508], [2.861, 3.764, 9.936], [5.537, 10.456, 10.615], [3.806, 0.758, 17.148], [6.926, 3.519, 12.153], [7.151, 4.893, 6.062], [1.87, 5.605, 8.377], [2.647, 4.184, 8.388], [4.549, 8.046, 6.4], [10.038, 4.964, 7.373], [7.006, 2.65, 9.596], [7.056, 5.335, 10.423], [6.313, 6.596, 9.79], [0.224, 9.252, 5.597], [7.495, 7.72, 9.739], [6.677, 8.81, 7.513], [5.616, 1.37, 11.362], [1.114, 0.074, 6.05], [10.056, 5.0, 5.742], [2.691, 8.866, 8.303], [0.391, 0.531, 7.418], [1.242, 4.693, 11.827], [2.616, 3.819, 11.553], [0.072, 7.45, 7.717], [1.223, 1.496, 5.269], [10.236, 5.782, 9.899], [0.273, 1.079, 12.201], [8.544, 4.627, 5.238], [2.925, 9.597, 9.72], [0.797, 4.043, 5.262], [5.404, 0.742, 16.772], [3.434, 2.932, 5.553], [6.898, 10.236, 9.773], [5.918, 7.465, 7.031], [4.088, 4.281, 7.652], [10.306, 6.548, 5.26], [4.804, 4.441, 15.373], [8.363, 1.619, 7.603], [0.286, 5.98, 8.398], [9.9, 3.259, 10.786], [2.669, 10.062, 6.103], [7.406, 5.042, 11.988], [9.507, 0.617, 8.226], [7.537, 9.067, 8.858], [5.611, 6.534, 8.323], [2.092, 7.518, 6.09], [8.942, 9.605, 8.33], [4.738, 3.371, 6.456], [8.24, 1.404, 11.638], [9.942, 1.014, 9.697], [7.131, 2.637, 7.993], [1.788, 3.089, 7.515], [9.028, 5.256, 12.158], [5.706, 2.26, 7.226], [6.842, 6.506, 6.094], [6.685, 5.868, 13.187], [4.345, 10.362, 9.534], [9.739, 1.681, 11.126], [4.318, 8.032, 11.588], [5.137, 6.866, 10.862], [3.803, 4.579, 12.375], [3.801, 7.606, 13.054], [3.008, 8.337, 10.731], [1.977, 0.149, 10.494], [1.87, 0.784, 12.026], [10.254, 4.777, 11.187], [1.808, 2.898, 5.878], [3.081, 8.616, 6.738], [2.113, 0.129, 21.006], [2.059, 8.952, 24.758], [0.054, 4.319, 16.487], [5.559, 8.95, 24.754], [2.178, 5.353, 21.028], [0.401, 6.522, 20.622], [9.096, 0.092, 21.074], [3.81, 2.553, 24.32], [2.392, 4.896, 17.188], [3.169, 9.102, 14.66], [5.742, 2.174, 14.185], [4.28, 5.963, 18.965], [3.812, 4.022, 22.93], [7.311, 4.021, 22.939], [1.44, 2.863, 16.866], [2.068, 6.509, 24.703], [3.811, 7.171, 15.537], [0.309, 4.025, 22.942], [7.308, 2.548, 24.325], [9.834, 6.25, 14.621], [5.415, 0.162, 21.086], [9.058, 6.508, 24.71], [3.836, 6.915, 20.623], [3.701, 1.651, 20.595], [5.667, 2.628, 20.482], [10.382, 8.175, 19.644], [1.893, 2.674, 21.09], [2.063, 3.701, 24.75], [7.313, 1.296, 22.739], [1.882, 9.211, 19.4], [3.817, 6.551, 22.744], [0.301, 1.299, 22.744], [8.833, 2.5, 17.731], [5.562, 5.14, 23.227], [0.307, 9.271, 22.945], [7.312, 6.549, 22.748], [0.394, 5.065, 19.251], [3.808, 9.27, 22.938], [9.057, 3.7, 24.758], [7.39, 1.6, 20.69], [5.287, 4.317, 19.286], [3.81, 7.802, 24.331], [0.287, 1.531, 20.544], [0.309, 7.804, 24.338], [9.059, 5.141, 23.234], [3.569, 0.624, 18.772], [5.56, 1.257, 24.69], [7.309, 7.801, 24.334], [3.808, 1.296, 22.739], [9.058, 5.784, 21.156], [7.311, 9.268, 22.94], [5.56, 6.506, 24.704], [9.033, 9.602, 19.186], [0.308, 2.553, 24.328], [0.346, 0.131, 19.042], [5.56, 10.384, 23.221], [0.311, 6.551, 22.753], [9.057, 8.952, 24.762], [2.058, 10.388, 23.227], [5.556, 3.699, 24.751], [7.239, 6.487, 20.64], [9.072, 2.626, 20.48], [7.73, 1.153, 15.609], [2.01, 7.853, 20.875], [2.057, 1.261, 24.695], [9.057, 10.388, 23.228], [5.77, 9.277, 19.607], [2.062, 5.141, 23.228], [3.038, 10.056, 16.401], [9.055, 1.258, 24.701], [3.857, 8.646, 19.412], [6.455, 6.785, 15.698], [5.215, 9.445, 14.721], [1.005, 2.677, 18.762], [9.216, 1.105, 16.59], [1.731, 7.707, 17.862], [1.844, 3.99, 19.811], [6.04, 8.838, 17.569], [7.287, 5.076, 19.138], [8.113, 6.401, 15.073], [5.635, 7.828, 21.004], [8.999, 6.301, 17.307], [6.125, 2.723, 15.826], [9.02, 4.457, 17.824], [3.331, 2.192, 16.565], [6.787, 9.624, 15.948], [7.793, 4.361, 15.876], [8.089, 8.61, 14.83], [7.246, 0.28, 19.224], [4.289, 5.758, 14.084], [6.055, 3.259, 17.639], [2.54, 2.274, 12.041], [5.543, 5.304, 21.121], [1.444, 8.048, 15.161], [5.3, 9.308, 11.73], [3.506, 3.38, 19.406], [7.641, 8.171, 19.621], [2.335, 5.392, 14.579], [1.761, 6.476, 16.306], [2.488, 10.317, 13.169], [0.313, 1.492, 16.092]]}, "structure_after_r2SCAN": {"cell_angstrom": [10.5, 10.5, 30.0], "elements": "O Si O Si O O Si Si O Si O Si O O O O Si O O O O Si Si O O O Si O O O O O Si O O O O Si O O O O Si O O Si Si Si O O O Si O O Si O O O O O O Si Si O O O O O Si Si Si Si O O O O O Hf O Hf O Hf O O O O Hf O O O Hf O O O Hf Hf O O O O O Hf O O O Hf O O O O O Hf Hf Hf Hf Hf Hf O O Hf O O O O Hf Hf O Hf O O Hf O Hf O O O O Hf Hf Hf O O O O O O Al O Al O O U O O U U O U O O O U O O O O O O O O U O O", "tags": "11000111100000111010100001100110101010001001010000001100100111111111110012121112111122121221121111122122122212211212212221221212222211112212121111111111111111111111111111111", "positions_angstrom": [[8.457, 9.808, 17.274], [6.946, 2.258, 11.165], [5.775, 4.204, 5.498], [0.482, 7.724, 6.142], [7.397, 4.171, 7.508], [2.855, 3.751, 9.929], [5.533, 10.465, 10.599], [3.614, 0.624, 17.2], [6.933, 3.51, 12.164], [7.151, 4.893, 6.062], [1.87, 5.605, 8.377], [2.647, 4.184, 8.388], [4.549, 8.046, 6.4], [10.038, 4.964, 7.373], [7.013, 2.658, 9.597], [7.035, 5.335, 10.434], [6.306, 6.6, 9.792], [0.224, 9.252, 5.597], [7.492, 7.718, 9.735], [6.677, 8.81, 7.513], [5.606, 1.381, 11.342], [1.114, 0.074, 6.05], [10.056, 5.0, 5.742], [2.691, 8.866, 8.303], [0.391, 0.531, 7.418], [1.214, 4.692, 11.794], [2.597, 3.844, 11.535], [0.072, 7.45, 7.717], [1.223, 1.496, 5.269], [10.212, 5.79, 9.89], [0.27, 1.117, 12.185], [8.544, 4.627, 5.238], [2.917, 9.624, 9.706], [0.797, 4.043, 5.262], [5.2, 0.648, 16.744], [3.434, 2.932, 5.553], [6.896, 10.236, 9.771], [5.918, 7.465, 7.031], [4.088, 4.281, 7.652], [10.306, 6.548, 5.26], [4.517, 4.277, 15.219], [8.363, 1.619, 7.603], [0.286, 5.98, 8.398], [9.847, 3.272, 10.768], [2.669, 10.062, 6.103], [7.4, 5.037, 11.99], [9.507, 0.617, 8.226], [7.537, 9.067, 8.858], [5.611, 6.534, 8.323], [2.092, 7.518, 6.09], [8.942, 9.605, 8.33], [4.738, 3.371, 6.456], [8.229, 1.392, 11.642], [9.941, 1.016, 9.696], [7.131, 2.637, 7.993], [1.788, 3.089, 7.515], [9.018, 5.268, 12.168], [5.706, 2.26, 7.226], [6.842, 6.506, 6.094], [6.656, 5.843, 13.186], [4.349, 10.362, 9.516], [9.718, 1.694, 11.114], [4.302, 8.051, 11.574], [5.123, 6.892, 10.851], [3.782, 4.652, 12.322], [3.778, 7.618, 13.044], [2.983, 8.378, 10.74], [1.994, 0.206, 10.476], [1.865, 0.834, 12.001], [10.222, 4.784, 11.172], [1.808, 2.898, 5.878], [3.081, 8.616, 6.738], [1.768, -0.14, 20.987], [1.679, 8.678, 24.815], [-0.476, 3.971, 16.696], [5.179, 8.675, 24.811], [1.795, 5.073, 21.115], [0.007, 6.234, 20.69], [8.724, -0.189, 21.124], [3.43, 2.278, 24.377], [1.894, 4.801, 16.903], [3.035, 9.093, 14.608], [5.53, 2.037, 14.164], [3.837, 5.668, 19.019], [3.432, 3.748, 22.986], [6.931, 3.746, 22.995], [1.142, 2.694, 16.972], [1.688, 6.234, 24.76], [3.551, 7.115, 15.548], [-0.071, 3.75, 22.999], [6.929, 2.273, 24.382], [9.7, 6.104, 14.926], [5.045, -0.096, 21.151], [8.679, 6.234, 24.767], [3.449, 6.648, 20.676], [3.358, 1.371, 20.666], [5.316, 2.383, 20.522], [9.987, 7.864, 19.652], [1.517, 2.388, 21.184], [1.683, 3.426, 24.807], [6.933, 1.021, 22.796], [1.441, 8.87, 19.414], [3.438, 6.276, 22.801], [-0.078, 1.024, 22.801], [8.341, 2.225, 17.776], [5.182, 4.865, 23.283], [-0.073, 8.996, 23.002], [6.932, 6.274, 22.805], [0.061, 4.776, 19.324], [3.428, 8.996, 22.995], [8.677, 3.425, 24.815], [7.019, 1.335, 20.747], [4.893, 4.054, 19.329], [3.431, 7.527, 24.388], [-0.066, 1.242, 20.605], [-0.071, 7.529, 24.395], [8.679, 4.866, 23.291], [3.548, 0.394, 18.816], [5.18, 0.982, 24.747], [6.929, 7.526, 24.391], [3.428, 1.021, 22.796], [8.664, 5.521, 21.19], [6.931, 8.993, 22.997], [5.181, 6.232, 24.761], [8.634, 9.336, 19.264], [-0.072, 2.278, 24.385], [-0.043, -0.157, 19.093], [5.18, 10.11, 23.278], [-0.069, 6.276, 22.81], [8.677, 8.677, 24.819], [1.678, 10.113, 23.284], [5.177, 3.424, 24.808], [6.84, 6.258, 20.713], [8.71, 2.351, 20.5], [7.516, 0.938, 15.558], [1.604, 7.557, 20.904], [1.678, 0.986, 24.752], [8.678, 10.113, 23.285], [5.329, 9.054, 19.627], [1.682, 4.866, 23.285], [2.876, 9.961, 16.37], [8.675, 0.983, 24.758], [3.434, 8.362, 19.429], [6.107, 6.542, 15.634], [5.09, 9.352, 14.702], [0.67, 2.392, 18.835], [8.937, 0.935, 16.658], [1.332, 7.61, 17.708], [1.475, 3.703, 19.94], [5.727, 8.69, 17.572], [6.912, 4.818, 19.224], [7.877, 6.209, 15.199], [5.227, 7.592, 21.029], [8.529, 6.042, 17.421], [5.883, 2.617, 15.798], [8.63, 4.191, 18.023], [3.05, 2.055, 16.702], [6.572, 9.514, 16.015], [7.488, 4.146, 15.857], [7.904, 8.341, 15.0], [6.865, 0.025, 19.287], [4.202, 5.765, 14.075], [5.67, 3.187, 17.599], [2.544, 2.316, 12.069], [5.153, 5.061, 21.161], [1.262, 8.074, 14.97], [5.279, 9.328, 11.72], [3.12, 3.11, 19.48], [7.233, 7.921, 19.669], [2.213, 5.442, 14.341], [1.444, 6.466, 16.06], [2.46, 10.357, 13.147], [0.049, 1.309, 16.196]]}, "run_times": ["melt and quench of 2 cells with the learned potential PET-MAD, 64 runs (173 atoms): 2,999 to 6,741 s each on 4 vCPUs (AMD EPYC, Intel Xeon).", "r²SCAN relaxation, 126 runs (173 atoms): 633 to 6,068 s each on 16 vCPUs (AMD EPYC, Intel Xeon).", "HSE06 single point, 4 runs (173 atoms): 687 to 966 s each on 16 vCPUs (AMD EPYC, Intel Xeon)."]}